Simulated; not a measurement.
{"formula": "Cd3ZnTe4", "space_group": "I-42m", "property": "second-order optical susceptibility", "method": {"name": "r²SCAN perturbation theory to third order, for the electrons at low frequency with the ions held, on the structure from r²SCAN+rVV10", "program": "The DFT code, with our own scripts for the figures over directions", "known_error": "In our tests on CdTe, ZnGeP₂, GaAs and ZnO, whose gaps in r²SCAN are under 1.5 eV, the largest entries were 1.2, 1.2, 1.35 and 3.2 times those measured with infrared light (ZnO's by Zu et al., arXiv:2304.14532), and a smaller entry was far rougher."}, "notes": ["The response has local fields but no excitons, and keeps r²SCAN's own gap, which is about 1.3 eV on its k-mesh, though a mesh can miss the band edges.", "d is half of χ⁽²⁾, in Voigt's notation with x, y and z along a, b and c. Symmetry, and Kleinman's at low frequency, gives the entries that aren't listed, and all change sign in the inverted crystal.", "A powder's d is Kurtz and Perry's root mean square over orientations, which ignores phase matching. The largest d is a size, without its sign.", "A direction in square brackets is a lattice vector's.", "The values leave out spin–orbit coupling.", "The remaining notes are on the crystal's structure and ground state.", "The gap in r²SCAN+rVV10 is typically 20 to 30% too narrow, by our tests.", "With spin–orbit coupling a gap in r²SCAN+rVV10 is usually too narrow, so it needn't be nearer the real one than the gap without."], "values": {"powder_d_pm_per_V": 54.9, "largest_d_with_pump_and_harmonic_polarised_alike_pm_per_V": 75.1, "light_polarised_for_that_d": "along [221]", "d_pm_per_V": {"d14": -65.0}, "refractive_indices_for_light_polarised": {"across c": 2.76, "along c": 2.75}, "miller_ratio_pm_per_V": 0.191}, "structure": {"cell": {"a": 6.409, "c": 12.79}, "sites": [["Cd", "2a", 0, 0, 0], ["Cd", "4d", 0, 0.5, 0.25], ["Zn", "2b", 0, 0, 0.5], ["Te", "8i", 0.2377, 0.2377, 0.3803]], "relaxed_in": "r²SCAN+rVV10", "starting_structure": "a calculated one from the Alexandria database"}, "ground_state": {"method": "r²SCAN+rVV10", "program": "dft", "energy_above_hull_meV_per_atom": 4, "magnetic_order": "none"}, "notes_on_the_results": {"notes": ["Miller's ratio is the powder's d over the cube of the mean linear susceptibility. The run bounds its own numerical error at 0.02 pm/V in an entry of d."]}, "run_times": {"this_property": ["r²SCAN DFPT Raman tensors and χ⁽²⁾ with their ground state (8 atoms, 4×4×4 k-mesh, 9×9×9 k-mesh for the density and further k-points of its own for the field's response): 18 min on 16 vCPUs (AMD EPYC)."]}}